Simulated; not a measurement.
{"formula": "Ag5AuTe6", "space_group": "C2/m", "property": "relaxed structure and formation energy", "method": {"name": "r²SCAN+rVV10", "program": "dft"}, "notes": ["The values with spin–orbit coupling rest on a further run, with no atom moved. All the others leave it out.", "The hull is built from a list of measured and predicted phases of these elements, in the same method. Most of those were relaxed by a learned potential and then loosely by DFT, which in a few left the potential's cell as it was.", "In our tests the cohesive energies of 22 transition metals missed by 0.4 eV per atom on average, and a compound carries its elements' errors in proportion.", "The states at the Fermi level are averaged over about 0.1 eV.", "A label such as Ag1 counts that element's sites, in the structure's order.", "The formation energy is relative to fcc Ag, fcc Au and trigonal Te."], "structure": {"cell": {"a": 7.061, "b": 12.275, "c": 7.151, "beta": 109.8}, "sites": [["Ag", "2a", 0, 0, 0], ["Ag", "4g", 0, 0.3359, 0], ["Ag", "4h", 0, 0.1688, 0.5], ["Au", "2d", 0, 0.5, 0.5], ["Te", "4i", 0.2589, 0, 0.73], ["Te", "8j", 0.2461, 0.3359, 0.7552]], "relaxed_in": "r²SCAN+rVV10", "before_relaxation": {"source": "a calculated one from the Alexandria database", "space_group": "C2/m", "cell": {"a": 7.178, "b": 12.445, "c": 7.174, "beta": 109.76}, "sites": [["Ag", "2a", 0, 0, 0], ["Ag", "4g", 0, 0.3351, 0], ["Ag", "4h", 0, 0.1682, 0.5], ["Au", "2d", 0, 0.5, 0.5], ["Te", "4i", 0.2588, 0, 0.7337], ["Te", "8j", 0.2479, 0.3365, 0.7535]]}}, "values": {"formation_energy_eV_per_atom": -0.026, "energy_above_hull_meV_per_atom": 53, "cohesive_energy_eV_per_atom": 2.92, "band_gap_eV": 0.0, "states_at_fermi_level_per_eV_per_atom": 0.44, "unenhanced_sommerfeld_coefficient_mJ_per_K2_per_mol_of_atoms": 1.04, "density_g_per_cm3": 8.55, "volume_Å3_per_atom": 24.3, "magnetic_order": "none", "formation_energy_with_spin_orbit_eV_per_atom": -0.024, "band_gap_with_spin_orbit_eV": 0.0, "states_at_fermi_level_with_spin_orbit_per_eV_per_atom": 0.47, "dimensions_of_bonding": 3, "is_polar": false, "nearest_neighbours_Å": {"Au–Te": 2.74, "Ag–Te": 2.85}, "neighbours": {"Ag1": "6 Te (4 at 2.86 and 2 at 3.08 Å) [AgTe₆ octahedron]", "Ag2": "6 Te (2 at 2.85, 2 at 2.91 and 2 at 2.93 Å) [AgTe₆ octahedron, angles 86 to 94°]", "Ag3": "6 Te (2 at 2.88, 2 at 2.90 and 2 at 2.96 Å) [AgTe₆ octahedron]", "Au": "6 Te (2 at 2.74 and 4 at 2.87 Å) [AuTe₆ octahedron]", "Te1": "1 Au at 2.74 Å and 5 Ag (2 at 2.88, 2 at 2.91 and 1 at 3.08 Å)", "Te2": "5 Ag at 2.85 to 2.96 Å and 1 Au at 2.87 Å"}, "lowest_mixture_of_other_formulas": [{"formula": "Ag2Te", "space_group": "P2_1/c", "share_of_atoms": 0.5, "formation_energy_eV_per_atom": -0.081, "structure_is_from": "the Materials Project"}, {"formula": "AgAuTe4", "space_group": "P2/c", "share_of_atoms": 0.5, "formation_energy_eV_per_atom": -0.076, "structure_is_from": "the Materials Project"}], "energy_above_that_mixture_meV_per_atom": 53}, "notes_on_the_results": {"notes": ["DFT reaches this structure both by itself and after a learned potential has taken the relaxation's first steps. No distortion of lower symmetry was looked for, except any that an order of spins or orbitals brings, so the crystal may be unstable against one.", "Through their 6 Te, Ag1 and Ag2 each share edges with 10 Ag and 2 Au, and corners with 4 Ag (Ag–Te–Ag 173 to 179°) and 2 Au. Through its 6 Te, Ag3 shares edges with 9 Ag and 3 Au, and corners with 6 Ag (Ag–Te–Ag 173 to 179°). Through its 6 Te, Au shares edges with 12 Ag, and corners with 6 Ag.", "Another structure of this formula, one from Alexandria in space group P-1, lies 6 meV per atom below the crystal. That structure has a formation energy of −0.032 eV per atom and 25.9 Å³ per atom, and is listed with 12 atoms in its primitive cell. On its own mesh of k-points, that structure's gap is zero in r²SCAN+rVV10.", "No lower state came from starting with parallel spins."], "on_the_method": {"known_error": "On compounds with a large volume per atom in our tests, it missed measured formation enthalpies by 0.06 eV per atom and volumes by 1.7% on average. Its competing phases and elements may have used any of our builds. Put on one zero, their energies agreed within 0.13 meV per atom in nine of ten, but about one magnetic run in fifty ended in another state."}}, "run_times": {"relaxation_and_ground_state": ["The learned potential PET-MAD, first guess at the structure, which DFT may not use (12 atoms): 17 s on 4 vCPUs (AMD EPYC).", "r²SCAN+rVV10 single point, 2 runs (12 atoms, spin-polarised): 37 s (32 k-points) and 39 s (36 k-points) on 4 vCPUs (Intel Xeon).", "r²SCAN+rVV10 single point, 4 runs (12 atoms): from 9 s (5×5×5 k-mesh, light settings) to 19 s (5×5×5 k-mesh, spin-polarised, light settings) on 16 vCPUs, summing to 57 s.", "r²SCAN+rVV10 relaxation, 2 runs (12 atoms): 11 s (60 k-points, 4 steps) and 22 s (135 k-points, 8 steps) on 16 vCPUs (Intel Xeon).", "r²SCAN+rVV10 single point with band energies (12 atoms, 180 k-points, bands at 222 k-points): 43 s on 16 vCPUs (Intel Xeon).", "r²SCAN+rVV10 single point with density of states (12 atoms, 4×4×4 k-mesh, 8×8×8 k-mesh for the density of states): 15 s on 16 vCPUs (Intel Xeon).", "r²SCAN+rVV10+SOC single point with density of states (12 atoms, 4×4×4 k-mesh, 8×8×8 k-mesh for the density of states): 35 s on 16 vCPUs (AMD EPYC).", "Together these used 55 vCPU-minutes."]}}